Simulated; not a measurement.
{"formula": "Ba4AuAsO", "space_group": "Cmcm", "property": "magnetic ground state among collinear orders", "method": {"name": "r²SCAN+rVV10", "program": "dft", "known_error": "On metals with no moment on V to Ni or in an f shell in our tests, it told rightly whether a magnet has a net moment or is an antiferromagnet in 4 of 7, gave moments to 7 of 18 that have no magnetic order, and made weak magnets' moments several times too large. Its competing phases and elements may have used any of our builds. Put on one zero, their energies agreed within 0.13 meV per atom in nine of ten, but about one magnetic run in fifty ended in another state."}, "notes": ["The moments are spins alone, and a site's is that within a sphere whose radius is about 0.4 of its atom's shortest bond.", "A label such as Ba2 counts that element's sites, in the structure's order.", "The values leave out spin–orbit coupling.", "r²SCAN+rVV10 can give a metal moments that are too large, or that the real one lacks, and can choose the wrong order."], "caution": "Some of these results are doubtful; see the notes after them.", "values": {"magnetic_order": "antiferromagnetic", "kind_of_order_is_decided_in_this_method": true, "net_moment_μB_per_formula_unit": 0.0, "site_moments_μB": {"Ba2": [0.06, -0.06], "Au": [0.08, -0.08]}, "list_of_orders": [{"order": "the ground state's order", "energy_meV_per_magnetic_atom": -20}, {"order": "parallel spins", "energy_meV_per_magnetic_atom": 0}, {"order": "no moments", "energy_meV_per_magnetic_atom": 19.0}]}, "structure": {"cell": {"a": 7.421, "b": 16.545, "c": 7.414}, "sites": [["Ba", "4c", 0, 0.0734, 0.25], ["Ba", "4c", 0, 0.4246, 0.25], ["Ba", "8d", 0.25, 0.25, 0], ["Au", "4c", 0, 0.6159, 0.25], ["As", "4c", 0, 0.8794, 0.25], ["O", "4c", 0, 0.2535, 0.25]], "relaxed_in": "r²SCAN+rVV10", "starting_structure": "a calculated one from the Alexandria database"}, "ground_state": {"method": "r²SCAN+rVV10", "program": "dft", "energy_above_hull_meV_per_atom": 54}, "notes_on_the_results": {"notes": ["By their coarse meshes of k-points, the list's energies can be several meV off.", "Spins are parallel out to 5.33 Å, and opposed in half of the Au–Au pairs at 6.87 Å and in half at 7.42 Å. The spins form (110) layers 1.6 to 5.2 Å apart, two up and two down.", "This is the lowest state found from seven collinear starts. The list's distances and energies, per Au, are from rougher runs with fewer k-points, on the structure relaxed from parallel spins. With the full k-points, and relaxed only where that promised a gain, this state lies 21 meV per Au below parallel spins. Relaxing this order promised next to no gain, so its structure is the one to which the parallel start relaxed. Most of the moment lies outside the spheres of the atoms that count as magnetic, so these energies aren't couplings between those atoms' spins."]}}